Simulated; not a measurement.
{"material": "amorphous SiO₂/largely crystalline HfO₂ with an oxide layer of 50% Ba and 50% Yb", "family": "dipole layers between amorphous silica and largely crystalline hafnia", "design": {"dopant": "Ba", "codopant": "Yb", "share": 50}, "added_cations_1e14_per_cm2": {"Ba": 3.63, "Yb": 3.63}, "method": "Learned potentials made this structure. NEP89 quenched the two films, and PET-MAD relaxed them, and then, with every mass set to 25 u, melted the middle of the stack at 5000 K, held it at 3200 K for 4.5 ps, cooled it to 1400 K in 9 ps and then to 100 K, and relaxed it. r²SCAN in VASP at 420 eV (PAW, Γ point, dipole correction) then relaxed it for up to 12 steps, towards 0.12 eV/Å. Atoms tagged 0 stayed where the potentials put them, and those tagged 2 moved as one body. A threshold shift is the vacuum step of a blank, which is the same stack with a layer of HfO₂, less this stack's. The learned potential is poor for open 4f shells, so it melted Lu in place of Yb, and only the DFT relaxation tells the two apart. There Yb is trivalent, with its 4f electrons held in the core, so their levels are left out of the gap. Our DFT code has no PAW file of Eu, Gd or Yb with 4f in the core, so VASP calculated these cells. The undoped ones are our DFT code's.", "check_against_measurements": "This method missed its check: for six elements, differences between mean shifts were 0.32 V off, where 0.25 was allowed and predicting no change gives 0.44. That supports a large change's direction, and not its size. The other quantities are unchecked. No measured shift was compared for Ba. No measured shift was compared for Yb.", "limits": "There is no silicon channel, gate metal or fixed charge, and the layer was put at the interface by hand. The potentials have no explicit long-range electrostatics. PET-MAD's energies favour large dipoles more than r²SCAN's do, so it probably exaggerates differences between layers. The slab's free faces can set its gap. The melt's height is fixed by an assumed volume for each oxide, which the added thickness mostly repeats.", "note": "This is one small glass. Its step scatters from glass to glass by 0.6 to 1.2 V, depending on the layer, so only the mean of many is a prediction. A state's shares are of its weight inside VASP's PAW spheres, and another division would give other shares.", "zero_of_the_shifts": "The blank only adds HfO₂ to HfO₂, which should shift nothing, yet its vacuum step lies 0.26 ± 0.05 V from that of the stack with no layer, for an unknown cause. So the zero of these shifts is unsure by about that much, and those from the blank were mostly more negative than the measured ones.", "threshold_shift_of_all_cells_V": {"mean": -0.922, "standard_error": 0.08, "cells": 127, "mean_from_the_stack_with_no_layer": -0.654}, "r2SCAN": {"vacuum_step_hafnia_less_silica_eV": -0.515, "slab_gap_eV": 4.241, "highest_filled_state_shares": {"Si": 0.0, "O": 0.91, "Hf": 0.06, "Yb": 0.03, "Ba": 0.0}, "lowest_empty_state_shares": {"Si": 0.0, "O": 0.2, "Hf": 0.77, "Yb": 0.02, "Ba": 0.0}, "threshold_shift_V": -1.111, "largest_force_left_eV_per_angstrom": 0.268, "dopants": {"Ba": {"effective_coordination_number": 5.49, "oxygen_bond_angstrom": 2.729, "share_of_its_oxygens_on_Si": 0.68, "share_of_its_oxygens_on_Hf": 0.52}, "Yb": {"effective_coordination_number": 5.43, "oxygen_bond_angstrom": 2.208, "share_of_its_oxygens_on_Si": 0.22, "share_of_its_oxygens_on_Hf": 0.72}}, "Si_O_Si_bridges": 42, "oxygens_on_one_Si": 12, "O_O_bonds": 0}, "structure_from_the_learned_potentials": {"cell_angstrom": [10.5, 10.5, 29.0], "elements": "Si Si O O Si O O Si O Si Si Si O O O O Si Si O O O O Si O O O O O Si O Si O O O O O Si O Si O Si O O O O O O O O O Si O Si Si Si Si O Si O O O O O Si Si O O O O O O Si O O O O O O Hf O O O O O Hf O O Hf O Hf O O Hf O O O Hf Hf O Hf Hf O O Hf O O O O Hf Hf O Hf Hf Hf O O O O Hf O O O O O O O Hf O Hf Hf O O Hf O O O O Hf Hf Hf O Hf O O O O Yb Ba Ba O O Yb Ba Yb Ba O Yb O O O O O", "tags": "100111101110010111010010101001011010100111000111111010001110000100111010112212212112222221111121121222211212222121211112221111112122212121211122111111111111111111", "positions_angstrom": [[7.159, 6.043, 14.411], [10.06, 7.42, 6.102], [2.42, 7.739, 7.24], [4.359, 6.63, 11.483], [8.686, 2.001, 11.735], [0.555, 3.567, 9.132], [6.314, 6.205, 9.505], [6.4, 3.985, 6.648], [5.953, 10.401, 10.768], [5.238, 10.455, 12.25], [6.609, 4.051, 12.223], [7.18, 6.887, 5.796], [9.618, 8.591, 7.154], [4.91, 8.908, 12.745], [2.889, 2.609, 8.164], [0.569, 9.245, 9.402], [10.28, 4.317, 10.339], [7.366, 4.904, 9.376], [6.654, 5.325, 5.706], [10.345, 8.863, 13.137], [2.307, 5.9, 5.444], [6.117, 7.909, 5.065], [4.708, 6.334, 9.906], [0.992, 3.598, 6.638], [4.175, 4.765, 9.682], [8.722, 7.001, 5.236], [0.654, 5.36, 11.162], [6.251, 1.048, 8.212], [8.091, 9.01, 7.518], [5.746, 5.614, 15.14], [3.432, 8.661, 8.09], [1.979, 0.756, 10.287], [3.836, 0.723, 12.043], [0.709, 1.144, 8.086], [6.858, 3.958, 10.579], [4.889, 4.062, 7.218], [0.018, 10.442, 13.433], [2.571, 5.163, 7.919], [4.986, 8.916, 5.69], [2.631, 8.915, 11.548], [1.417, 10.48, 8.961], [1.405, 0.488, 12.789], [0.806, 8.001, 5.198], [0.138, 6.085, 6.863], [6.625, 2.439, 6.067], [5.97, 0.748, 13.423], [8.027, 1.325, 10.391], [10.123, 3.923, 17.244], [8.403, 5.186, 14.991], [8.947, 5.199, 9.75], [3.687, 7.895, 12.304], [2.778, 10.134, 8.083], [2.432, 0.05, 11.645], [1.266, 2.675, 7.973], [3.678, 4.028, 8.284], [6.469, 0.862, 6.587], [3.921, 7.638, 9.302], [5.882, 0.914, 15.075], [7.084, 5.532, 12.813], [7.447, 4.266, 7.847], [7.717, 10.283, 6.531], [4.834, 8.659, 7.296], [3.55, 8.438, 5.003], [6.971, 0.38, 9.582], [1.484, 5.181, 6.693], [7.299, 7.582, 7.281], [5.128, 3.71, 12.596], [7.8, 9.54, 9.044], [9.811, 3.055, 11.272], [5.354, 0.035, 5.662], [2.917, 7.166, 13.514], [2.321, 7.546, 5.625], [9.851, 8.085, 16.197], [0.832, 5.598, 15.397], [3.674, 4.321, 23.946], [6.12, 7.815, 23.993], [1.978, 7.611, 20.356], [6.439, 6.063, 22.181], [7.556, 0.816, 22.461], [5.102, 3.096, 18.29], [3.718, 6.06, 21.985], [7.746, 2.008, 18.439], [3.621, 3.406, 15.972], [8.973, 9.563, 21.984], [7.557, 4.314, 22.467], [8.927, 7.816, 23.942], [3.673, 0.816, 23.936], [2.308, 7.812, 22.463], [6.115, 0.811, 23.986], [2.232, 9.539, 19.546], [5.316, 5.723, 19.605], [9.227, 10.49, 17.099], [8.913, 0.215, 19.032], [0.265, 9.465, 18.915], [8.921, 0.818, 23.938], [7.13, 10.458, 15.488], [5.359, 4.208, 16.552], [10.221, 6.063, 23.57], [7.34, 7.645, 14.737], [2.308, 4.315, 22.467], [4.973, 9.561, 23.565], [6.438, 2.566, 22.179], [1.193, 9.564, 22.183], [8.954, 3.626, 18.843], [2.389, 10.318, 17.721], [6.118, 4.31, 23.997], [2.121, 2.729, 18.102], [8.967, 2.569, 21.985], [4.97, 6.062, 23.573], [2.305, 0.815, 22.466], [3.718, 2.571, 21.986], [0.466, 5.994, 20.057], [7.559, 7.813, 22.467], [6.218, 2.344, 19.718], [1.189, 6.063, 22.176], [10.121, 1.808, 19.27], [7.155, 9.646, 18.289], [7.135, 7.866, 20.322], [1.363, 2.674, 19.87], [8.925, 4.321, 23.943], [3.721, 9.561, 21.98], [1.188, 2.564, 22.176], [7.41, 4.611, 17.623], [7.311, 0.603, 20.406], [2.338, 4.6, 20.31], [9.249, 5.98, 19.004], [0.644, 9.712, 16.739], [4.546, 0.338, 15.77], [10.22, 9.563, 23.572], [3.514, 6.269, 19.358], [0.87, 7.811, 23.993], [0.864, 0.815, 23.994], [4.97, 2.564, 23.572], [2.147, 0.846, 20.37], [0.868, 4.311, 23.993], [7.408, 4.114, 20.246], [3.677, 7.814, 23.935], [5.905, 9.47, 19.824], [10.219, 2.564, 23.57], [7.155, 6.165, 19.135], [4.916, 0.724, 19.333], [7.937, 8.867, 16.398], [6.444, 9.562, 22.173], [8.967, 6.066, 21.984], [4.157, 8.415, 19.19], [10.407, 4.096, 20.24], [1.97, 4.558, 16.873], [8.785, 2.384, 15.424], [2.873, 4.315, 12.665], [7.349, 7.231, 17.424], [0.15, 0.294, 15.012], [3.794, 1.533, 17.425], [4.433, 8.035, 15.856], [0.935, 7.432, 14.443], [9.849, 7.706, 10.709], [7.688, 2.861, 12.704], [9.386, 5.893, 16.681], [1.936, 8.556, 15.787], [9.324, 0.872, 12.741], [6.172, 2.453, 15.585], [3.881, 5.69, 17.396], [1.461, 6.078, 18.37]]}, "structure_after_r2SCAN": {"cell_angstrom": [10.5, 10.5, 29.0], "elements": "Si Si O O Si O O Si O Si Si Si O O O O Si Si O O O O Si O O O O O Si O Si O O O O O Si O Si O Si O O O O O O O O O Si O Si Si Si Si O Si O O O O O Si Si O O O O O O Si O O O O O O Hf O O O O O Hf O O Hf O Hf O O Hf O O O Hf Hf O Hf Hf O O Hf O O O O Hf Hf O Hf Hf Hf O O O O Hf O O O O O O O Hf O Hf Hf O O Hf O O O O Hf Hf Hf O Hf O O O O Yb Ba Ba O O Yb Ba Yb Ba O Yb O O O O O", "tags": "100111101110010111010010101001011010100111000111111010001110000100111010112212212112222221111121121222211212222121211112221111112122212121211122111111111111111111", "positions_angstrom": [[7.011, 5.845, 14.279], [10.06, 7.42, 6.102], [2.42, 7.739, 7.24], [4.335, 6.565, 11.458], [8.693, 1.913, 11.694], [0.576, 3.583, 9.139], [6.329, 6.161, 9.52], [6.4, 3.985, 6.648], [5.925, 10.317, 10.7], [5.208, 10.356, 12.172], [6.522, 3.864, 12.119], [7.18, 6.887, 5.796], [9.618, 8.591, 7.154], [4.86, 8.824, 12.681], [2.889, 2.609, 8.164], [0.56, 9.204, 9.339], [10.282, 4.269, 10.378], [7.357, 4.846, 9.387], [6.654, 5.325, 5.706], [10.292, 8.744, 13.006], [2.307, 5.9, 5.444], [6.117, 7.909, 5.065], [4.716, 6.303, 9.895], [0.992, 3.598, 6.638], [4.183, 4.746, 9.664], [8.722, 7.001, 5.236], [0.599, 5.331, 11.241], [6.251, 1.048, 8.212], [8.091, 9.01, 7.518], [5.614, 5.373, 15.014], [3.432, 8.661, 8.09], [1.924, 0.713, 10.285], [3.821, 0.646, 11.978], [0.709, 1.144, 8.086], [6.807, 3.812, 10.484], [4.889, 4.062, 7.218], [-0.001, 10.305, 13.365], [2.571, 5.163, 7.919], [4.986, 8.916, 5.69], [2.602, 8.84, 11.469], [1.396, 10.46, 8.941], [1.402, 0.362, 12.782], [0.806, 8.001, 5.198], [0.138, 6.085, 6.863], [6.625, 2.439, 6.067], [5.998, 0.624, 13.317], [8.04, 1.248, 10.355], [10.016, 3.648, 17.044], [8.288, 5.028, 14.843], [8.932, 5.123, 9.786], [3.635, 7.818, 12.25], [2.778, 10.134, 8.083], [2.415, -0.026, 11.613], [1.266, 2.675, 7.973], [3.678, 4.028, 8.284], [6.469, 0.862, 6.587], [3.943, 7.615, 9.28], [5.768, 0.694, 14.955], [6.926, 5.363, 12.687], [7.447, 4.266, 7.847], [7.717, 10.283, 6.531], [4.834, 8.659, 7.296], [3.55, 8.438, 5.003], [6.956, 0.34, 9.562], [1.484, 5.181, 6.693], [7.299, 7.582, 7.281], [5.059, 3.437, 12.468], [7.794, 9.511, 9.033], [9.827, 2.961, 11.249], [5.354, 0.035, 5.662], [2.844, 7.07, 13.435], [2.321, 7.546, 5.625], [9.735, 7.81, 15.954], [0.769, 5.308, 15.177], [3.609, 3.998, 23.699], [6.054, 7.492, 23.747], [1.894, 7.295, 20.126], [6.374, 5.74, 21.935], [7.491, 0.492, 22.214], [4.974, 2.815, 18.126], [3.653, 5.737, 21.738], [7.639, 1.704, 18.238], [3.512, 3.163, 15.782], [8.908, 9.24, 21.738], [7.491, 3.991, 22.221], [8.862, 7.492, 23.695], [3.608, 0.493, 23.69], [2.242, 7.489, 22.216], [6.049, 0.487, 23.74], [2.142, 9.237, 19.34], [5.224, 5.435, 19.335], [9.103, 10.157, 16.913], [8.786, -0.063, 18.818], [0.176, 9.184, 18.72], [8.855, 0.494, 23.691], [6.948, 10.187, 15.417], [5.231, 3.968, 16.427], [10.156, 5.74, 23.324], [7.152, 7.454, 14.564], [2.242, 3.991, 22.221], [4.907, 9.238, 23.318], [6.373, 2.242, 21.932], [1.128, 9.24, 21.936], [8.862, 3.322, 18.647], [2.315, 10.019, 17.535], [6.053, 3.987, 23.75], [1.973, 2.42, 17.871], [8.901, 2.245, 21.738], [4.905, 5.738, 23.326], [2.239, 0.492, 22.219], [3.652, 2.248, 21.74], [0.373, 5.662, 19.864], [7.494, 7.49, 22.22], [6.115, 2.028, 19.496], [1.123, 5.739, 21.929], [10.014, 1.494, 19.045], [7.042, 9.322, 18.102], [7.041, 7.557, 20.103], [1.256, 2.35, 19.645], [8.86, 3.998, 23.696], [3.655, 9.238, 21.734], [1.122, 2.24, 21.929], [7.3, 4.308, 17.436], [7.212, 0.29, 20.187], [2.253, 4.272, 20.08], [9.147, 5.63, 18.827], [0.537, 9.428, 16.596], [4.367, 0.137, 15.524], [10.154, 9.239, 23.325], [3.411, 5.962, 19.144], [0.804, 7.488, 23.746], [0.798, 0.492, 23.748], [4.904, 2.24, 23.325], [2.063, 0.542, 20.14], [0.802, 3.988, 23.746], [7.313, 3.801, 20.029], [3.611, 7.491, 23.689], [5.804, 9.161, 19.632], [10.153, 2.241, 23.323], [7.074, 5.858, 18.94], [4.849, 0.41, 19.102], [7.824, 8.579, 16.221], [6.378, 9.239, 21.927], [8.901, 5.742, 21.738], [4.069, 8.105, 18.972], [10.324, 3.771, 20.019], [1.842, 4.26, 16.681], [8.65, 2.171, 15.28], [2.902, 4.267, 12.846], [7.35, 6.918, 17.239], [0.106, 0.111, 14.95], [3.674, 1.278, 17.238], [4.283, 7.846, 15.788], [0.79, 7.186, 14.269], [9.794, 7.645, 10.616], [7.661, 2.749, 12.632], [9.306, 5.644, 16.536], [1.786, 8.224, 15.689], [9.325, 0.776, 12.695], [6.052, 2.214, 15.508], [3.744, 5.395, 17.214], [1.325, 5.764, 18.166]]}, "run_times": ["melt and quench of 2 cells with the learned potential PET-MAD, 64 runs (162 atoms): 2,030 to 5,521 s each on 4 vCPUs (AMD EPYC, Intel Xeon).", "r²SCAN relaxation in VASP, 128 runs (162 atoms): 865 to 6,816 s each on 16 vCPUs (AMD EPYC, Intel Xeon).", "HSE06 single point in VASP, 4 runs (162 atoms): 1,138 to 2,024 s each on 16 vCPUs (AMD EPYC, Intel Xeon)."]}